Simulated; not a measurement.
{"conductor": "Mo (bcc)", "boundary": "Σ17 (530)[001] symmetric tilt boundary", "disorientation_deg": 28.1, "guest": "Cl", "series": ["The resistance that guests add to the Σ17 (530)[001] symmetric tilt boundary of Mo (bcc)", "The resistance that Cl adds to conductors' grain boundaries"], "method": "Landauer transmission at zero bias between two semi-infinite perfect crystals, from plane-wave PAW DFT in our DFT code, in r²SCAN, PBEsol and LAK (the meta-GGA of Lebeda, Aschebrock and Kümmel), all on one structure. The junction's potential comes from a slab of 92 atoms, with about 15 Å or more of each crystal, k-points that span 38 Å or more, a Gaussian smearing of 0.1 eV and no search for lower electronic states. Each crystal's potential comes from a bulk run of its own. The plane waves fade out smoothly around 450 eV in r²SCAN, 390 eV in PBEsol and 570 eV in LAK. The conductance per area, G, is averaged over the electrons' energies at 300 K, with the atoms at rest, and is summed over 1,188 inequivalent k-points in r²SCAN, which the program refined. With G₁ and G₂ the perfect crystals' ballistic conductances, the specific resistance is 1/G − (1/G₁ + 1/G₂)/2, a formula that takes the arriving electrons' directions to be randomised. 1 fΩ m² is 10⁻¹⁵ Ω m². Those sizes and methods are of the cell with 3.46 guests per nm². The clean boundary has the same cutoffs, in its own repeat.", "structure_found_by": "The clean boundary is flat, ordered and at 0 K. 2,924 trials on interatomic potentials, ranked by the learned potential PET-MAD, proposed its forms. r²SCAN relaxed the best in a periodic bicrystal, whose boundaries are about 13 Å apart, and this is the lowest that ended soundly, or the simplest that ties with it. It was then set between two perfect crystals at r²SCAN's lattice, which were held at the offset of that bicrystal's grains, and r²SCAN relaxed the 20 Å between them again, in a slab with about 7 Å or more of each. At 1.15 guests per nm², a learned potential proposed the guest's sites, r²SCAN relaxed 7 of them, and the lowest sound one was taken. Each denser cell starts from that site in a smaller repeat, with no new search, so it needn't be the lowest form at its coverage, and whether it would form wasn't calculated. Every cell was relaxed as a bicrystal with guests at one of its two boundaries, whose grains could part and slide, and then between perfect crystals as the clean one was. The guests are an ordered array, and not a random one. The dilute guest had no moment over 0.1 μB, so no cell has spin.", "tests": "On 15 ordered grain boundaries in 11 conductors, 25 Å of each crystal in the slab changed the resistance by at most 0.5%. Relaxing a region about 10 Å thicker around each of those boundaries changed its resistance by at most 2%. As a second code, SIESTA with TBtrans repeated 200 of our smaller ordered boundaries in PBEsol, on the same structures and by the same formula. Of those, 95 had a guest, and 183 were drawn at random. It gave no result on 2 more. Our DFT code's whole resistance differed from SIESTA's by a median 1.3%, and by at most 20%. In seven null tests, in which the guest was the host's own atom in a shaken supercell, the resistance came within 1.5% of the clean boundary's, and our margin for a real change is twice that. Without the refined run, what the guests add in the main method moved by a median 0.2% of the clean boundary's resistance, and by at most 3%, in 51 cells of 19 cases. A null test at copper's coherent twin was then 3.6% off, so without that run the margin is 7% at a boundary that reflects under a tenth.", "lab_check": "We found no usable measurement of what a known amount of an impurity adds to a boundary's resistance. On elemental metals' clean boundaries this method missed its lab check, as in earlier studies, since real polycrystals resisted up to several times as much.", "the_dilute_site": {"about": "In r²SCAN, PBEsol and RPBE, on r²SCAN's structures, scaled to each method's lattice, at a fixed length and at 0 K. A negative energy favours the boundary over the guest's lowest site in the bulk. In 20 tests, twice the area moved such an energy by about 0.04 eV on average (3 to 6% of the mean size), and by 0.2 eV at most. The lab check above isn't of these energies.", "sort": "in place of Mo", "distance_from_the_boundary's_plane_A": 0.61, "segregation_energy_eV": {"r²SCAN": -2.05, "PBEsol": -1.7, "RPBE": -1.77}}, "by_coverage": [{"guests_per_nm2": 1.15, "guests'_spacing_along_their_rows_and_between_those_A": [9.5, 9.2], "doubts": ["Some of these results are doubtful; see the notes after them."], "results": {"r²SCAN": {"specific_resistance_fOhm_m2": 0.9, "conductance_per_fOhm_m2": 0.5764, "perfect_crystal's_ballistic_conductance_per_fOhm_m2": 1.2, "percent_of_channels_reflected": 51.9, "program's_estimate_of_the_k_sum's_error_in_the_conductance_percent": 0.8}, "PBEsol": {"specific_resistance_fOhm_m2": 0.852, "conductance_per_fOhm_m2": 0.602, "perfect_crystal's_ballistic_conductance_per_fOhm_m2": 1.24, "percent_of_channels_reflected": 51.3, "program's_estimate_of_the_k_sum's_error_in_the_conductance_percent": 0.8}, "LAK": {"specific_resistance_fOhm_m2": 0.958, "conductance_per_fOhm_m2": 0.5483, "perfect_crystal's_ballistic_conductance_per_fOhm_m2": 1.16, "percent_of_channels_reflected": 52.6, "program's_estimate_of_the_k_sum's_error_in_the_conductance_percent": 0.8}}, "clean_boundary's_specific_resistance_fOhm_m2": {"r²SCAN": 0.861, "PBEsol": 0.811, "LAK": 0.937}, "added_resistance_fOhm_m2": {"r²SCAN": 0.039, "PBEsol": 0.041, "LAK": 0.022}, "added_as_percent_of_the_clean": {"r²SCAN": 5, "PBEsol": 5, "LAK": 2}, "agreement": "The change is within our margin of 3% in some of the methods.", "in_r²SCAN": {"guest's_neighbours_within_1.25_times_its_shortest_bonds_A": {"Mo": [2.4, 2.4, 2.41, 2.42, 2.84, 2.96]}, "widening_over_the_clean_boundary_A": 0.0, "grains'_slide_from_the_start_A": 0.22, "largest_change_in_a_distance_under_3.5_A_from_the_start_A": 0.25, "guest's_Bader_charge_e": -0.84}, "notes_on_the_results": {"doubts": ["In r²SCAN and PBEsol and LAK this cell or the clean one lacks the second, refined self-consistent run, so their difference is less sure."]}}, {"guests_per_nm2": 3.46, "guests'_spacing_along_their_rows_and_between_those_A": [3.2, 9.2], "doubts": ["Some of these results are doubtful; see the notes after them."], "results": {"r²SCAN": {"specific_resistance_fOhm_m2": 1.29, "conductance_per_fOhm_m2": 0.4707, "perfect_crystal's_ballistic_conductance_per_fOhm_m2": 1.2, "percent_of_channels_reflected": 60.7, "program's_estimate_of_the_k_sum's_error_in_the_conductance_percent": 0.9}, "PBEsol": {"specific_resistance_fOhm_m2": 1.2, "conductance_per_fOhm_m2": 0.497, "perfect_crystal's_ballistic_conductance_per_fOhm_m2": 1.24, "percent_of_channels_reflected": 59.9, "program's_estimate_of_the_k_sum's_error_in_the_conductance_percent": 0.9}, "LAK": {"specific_resistance_fOhm_m2": 1.39, "conductance_per_fOhm_m2": 0.4438, "perfect_crystal's_ballistic_conductance_per_fOhm_m2": 1.16, "percent_of_channels_reflected": 61.6, "program's_estimate_of_the_k_sum's_error_in_the_conductance_percent": 0.8}}, "clean_boundary's_specific_resistance_fOhm_m2": {"r²SCAN": 0.861, "PBEsol": 0.811, "LAK": 0.937}, "added_resistance_fOhm_m2": {"r²SCAN": 0.43, "PBEsol": 0.393, "LAK": 0.452}, "added_as_percent_of_the_clean": {"r²SCAN": 50, "PBEsol": 48, "LAK": 48}, "agreement": "All 3 methods with a value have it raise the resistance, by 48% to 50%.", "in_r²SCAN": {"guest's_neighbours_within_1.25_times_its_shortest_bonds_A": {"Mo": [2.44, 2.44, 2.44, 2.44]}, "widening_over_the_clean_boundary_A": 0.1, "grains'_slide_from_the_start_A": 0.44, "largest_change_in_a_distance_under_3.5_A_from_the_start_A": 0.38, "guest's_Bader_charge_e": -0.82}, "notes_on_the_results": {"doubts": ["From its start at the searched site the grains slid by 0.4 Å, and neighbours' distances changed by up to 0.4 Å. So the boundary has changed its form, and the added resistance includes that.", "In r²SCAN and PBEsol and LAK this cell or the clean one lacks the second, refined self-consistent run, so their difference is less sure."]}}], "the_boundary": {"about": "In r²SCAN, for the clean boundary in the periodic bicrystal. A bond joins atoms within 3.8 Å. An atom is disturbed if its neighbours lie, as a root mean square, over a tenth of the shortest bond from their places in either grain.", "lattice_constants_A": [3.151, 3.151, 3.151], "energy_J_m2": 2.053, "excess_volume_A3_per_A2": 0.22, "repeat's_area_A2": 28.9, "the_boundary's_plane_is": "a glide plane", "disturbed_atoms_per_nm2": 34.6, "net_bonds_missing_per_nm2": 6.9, "shortest_distances_A": {"bicrystal": {"Mo–Mo": 2.45}, "bulk": {"Mo–Mo": 2.73}}}, "structure_at_3.46_guests_per_nm2": {"guest's_place_among_the_atoms_between_counted_from_0": 16, "repeat_in_the_plane_A": [[3.1508, 0.0, 0.0], [-1.5754, 9.186, 0.0]], "lower_crystal": {"fills_the_heights_below_A": 3.347, "vectors_A": [[3.1508, 0.0, 0.0], [1.5754, 9.186, 0.0], [1.5754, 2.1614, 0.5404]], "atoms_A": [["Mo", 0.379, 1.226, 6.319]]}, "atoms_between_A": [["Mo", -1.198, 8.792, 3.614], ["Mo", 1.958, 1.764, 4.16], ["Mo", 0.373, 3.934, 4.701], ["Mo", 1.951, 6.091, 5.237], ["Mo", 0.38, 8.254, 5.785], ["Mo", 0.371, 1.239, 6.321], ["Mo", 1.951, 3.383, 6.866], ["Mo", 0.377, 5.554, 7.403], ["Mo", -1.194, 7.704, 7.915], ["Mo", 1.962, 0.672, 8.5], ["Mo", 0.364, 2.846, 9.04], ["Mo", 1.944, 5.05, 9.535], ["Mo", 0.419, 7.162, 10.173], ["Mo", 0.358, 0.069, 10.519], ["Mo", 1.95, 2.385, 11.171], ["Mo", 0.291, 4.503, 11.618], ["Cl", 2.523, 0.568, 12.694], ["Mo", -0.632, 6.696, 12.689], ["Mo", 1.601, 4.506, 13.768], ["Mo", -0.057, 2.387, 14.215], ["Mo", 1.533, 0.069, 14.866], ["Mo", 1.474, 7.165, 15.213], ["Mo", -0.053, 5.052, 15.851], ["Mo", 1.527, 2.847, 16.345], ["Mo", -0.071, 0.677, 16.884], ["Mo", -0.066, 7.707, 17.472], ["Mo", 1.514, 5.558, 17.983], ["Mo", -0.06, 3.391, 18.521], ["Mo", 1.521, 1.244, 19.065], ["Mo", 1.511, 8.263, 19.596], ["Mo", -0.06, 6.097, 20.152], ["Mo", 1.517, 3.937, 20.687], ["Mo", -0.067, 1.772, 21.225], ["Mo", -0.062, 8.8, 21.77], ["Mo", 1.512, 6.639, 22.301], ["Mo", -0.065, 4.474, 22.85]], "upper_crystal": {"fills_the_heights_above_A": 23.119, "vectors_A": [[-3.1508, 0.0, 0.0], [-1.5754, -9.186, 0.0], [-1.5754, -2.1614, 0.5404]], "atoms_A": [["Mo", -0.063, 6.096, 20.147]]}}, "run_times": ["r²SCAN relaxation between two leads, in our DFT code (62 atoms): 21 s on one H200.", "r²SCAN relaxation of a bicrystal and its third vector, in our DFT code, 2 runs (144 atoms): 219 to 463 s each on 32 vCPUs (Intel Xeon).", "r²SCAN relaxation between two leads, in our DFT code, 2 runs (62 to 186 atoms): 83 to 921 s each on 32 vCPUs (AMD EPYC, AMD EPYC 9755).", "r²SCAN transmission in our DFT code, 3 runs (92 to 276 atoms): 106 to 481 s each on one H100.", "PBEsol transmission in our DFT code, 3 runs (92 to 276 atoms): 97 to 337 s each on one H100.", "LAK transmission in our DFT code, 2 runs (92 to 276 atoms): 153 to 509 s each on one H100.", "LAK transmission in our DFT code (92 atoms): 1,602 s on 32 vCPUs (AMD EPYC).", "r²SCAN relaxation of a bicrystal and its third vector, in our DFT code, 2 runs (48 atoms): 49 to 170 s each on 16 vCPUs (Intel Xeon, Intel Xeon 6975P-C)."]}